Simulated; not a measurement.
{"series": "Crystals of Ta with 3 ligands bound by 1 N, 1 ligand bound by 2 N", "what_changes": "the ligands, or the crystal's form", "about": "These values are gathered from the members' own records, and the series may have further members that aren't given here. A pair of members is compared in the methods that have both. The methods disagree on it if two put it in opposite orders, each by more than any stated margin, and it's otherwise too close to tell if one is within that margin. Signs are counted likewise. A percentage is null where the mean size is within the margin. Agreement between methods doesn't show that they're right.", "quantities": [{"quantity": "the static energy of sublimation, in kJ/mol", "methods_and_checks": ["Plane-wave PAW DFT in VASP 6.6.1, at 520 eV, without spin–orbit coupling. rev-vdW-DF2 relaxed the crystal, with its cell and in its starting symmetry unless a mode at Γ proved clearly unstable, and the free molecule. r²SCAN-D4, r²SCAN+rVV10 and, in all but the dearest crystals, PBE0-D4 are single points on those structures. The compound is taken to stay this crystal and to evaporate whole: melting, other crystal forms, the loss of a ligand and decomposition weren't calculated, so a value doesn't show that it can be sublimed. In a check against measurements, rev-vdW-DF2 met our marks for enthalpies and temperatures, but missed our mark for changes between like compounds. They're mostly halides, carbonyls, cyclopentadienyls and β-diketonates, with no amide or alkoxide. Some vibrations, single points and gases' shapes were redone after its first scores. On 69 measured crystals the enthalpy's mean error was 13% in rev-vdW-DF2, 13% in r²SCAN-D4, 19% in r²SCAN+rVV10 and 11% in PBE0-D4, with biases of +8%, +3%, +17% and +3%. Part of that is the measurements', as two of one compound differ by 13% on average, in the 39 that have several. In rev-vdW-DF2 the change between 92 like pairs was off by 14 kJ/mol (81% of its mean size), with the right sign in 40 of the 53 changes of 10 kJ/mol or more. On 29, the kelvins at which a measured pressure is reached were off by 8%, 12%, 8% and 12%, in that order of methods, and the pressures by a mean 1.0, 1.6, 1.0 and 1.7 powers of ten. For the 16 metal-organics, hypothetical packings included, log10 of the calculated pressure over the measured one averaged +1.2, +1.9, +0.1 and +2.4, and 9 M(acac)3's entropies of sublimation were 12 to 20% too high, which r²SCAN+rVV10's high enthalpies offset. Hypothetical packings were off by 24% in 25 enthalpies and 15% in 6 temperatures, in rev-vdW-DF2. The worst temperature, ZrBr4's, was off by -44%."], "members": [{"member": "Ta(C5H15N2Si)(NtBu)(NMe2)2 (C5H15N2Si is CN(C)[N-][Si](C)(C)C; NtBu is CC(C)(C)[N-2]; NMe2 is C[N-]C) in P2_1/c, COD 7006581", "rev-vdW-DF2": 116.0, "r²SCAN-D4": 101.2, "r²SCAN+rVV10": 118.4, "PBE0-D4": 95.3}, {"member": "Ta(C19H33N3)(NMe2)3 (C19H33N3 is C1CCC(N=C([N-]C2CCCCC2)[N-]C2CCCCC2)CC1; NMe2 is C[N-]C) in P-1, COD 4323255", "rev-vdW-DF2": 166.0, "r²SCAN-D4": 143.0, "r²SCAN+rVV10": 172.8, "PBE0-D4": 131.6}], "agreement": {"margin": 2.0, "all methods": {"on_each_member's_sign": {"agree": 2, "disagree": 0}, "on_each_pair's_order": {"agree": 1, "disagree": 0}}, "r²SCAN-D4 against rev-vdW-DF2": {"on_each_member's_sign": {"agree": 2, "disagree": 0}, "on_each_pair's_order": {"agree": 1, "disagree": 0}, "mean_difference": -18.9, "mean_absolute_difference_as_percent_of_the_mean_size": 13.4, "mean_absolute_difference_in_changes_between_members_as_percent_of_their_mean_size": 16.4}, "r²SCAN+rVV10 against rev-vdW-DF2": {"on_each_member's_sign": {"agree": 2, "disagree": 0}, "on_each_pair's_order": {"agree": 1, "disagree": 0}, "mean_difference": 4.6, "mean_absolute_difference_as_percent_of_the_mean_size": 3.3, "mean_absolute_difference_in_changes_between_members_as_percent_of_their_mean_size": 8.8}, "PBE0-D4 against rev-vdW-DF2": {"on_each_member's_sign": {"agree": 2, "disagree": 0}, "on_each_pair's_order": {"agree": 1, "disagree": 0}, "mean_difference": -27.6, "mean_absolute_difference_as_percent_of_the_mean_size": 19.5, "mean_absolute_difference_in_changes_between_members_as_percent_of_their_mean_size": 27.4}}}]}